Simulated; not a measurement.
{"subject": "A step of wet etching: the Si–O bond of SiH(GeH₃)₂–OH, attacked in water by H₃PO₄, with 3 further water molecules", "context": "The cluster is a free molecule that stands for one site of SiGe, with no lattice to hold it. The etchant is met in hot phosphoric acid. Clusters and etchants are crossed systematically, so this needn't be a workable etch, and one step's rate isn't a film's etch rate.", "cluster_smiles": "[GeH3][SiH:1]([GeH3])[OH:2]", "etchant_smiles": "[OH:3]P(O)(O)=O", "numbered_atoms": "1 is the centre, 2 leaves it, and 3 or an atom like it attacks. Protons on N, O, S and halogens are free to move, so the names are of the starting forms.", "total_charge": 0, "method": {"search": "A learned potential (OrbMol-v2), with a correction for the solvent that we fitted to DFT, searched at random for the complexes, intermediates and saddles, with protons passing directly or by way of the other molecules. It kept only paths on which the named etchant breaks the named bond, though a water may bind the centre too, and which leave the cluster's other bonds whole. So an attack by another of the molecules, on another bond or on a capping group may be faster. Most of that search ran on a quicker network that we taught to copy the potential, which then refined the lowest. All structures are closed shells, so no path by way of radicals, or of the solid's own electrons and holes, was searched.", "structures_and_vibrations": "B3LYP-D4 in PySCF, in a C-PCM continuum of water with SMD's radii (but at least 2 Å for metals), then converged the lowest candidates, followed each saddle downhill to both its ends by relaxations in short steps, and gave the vibrations, by differences of its forces. Its basis is def2-SVP on H to F, and def2-TZVP on heavier atoms without the main groups' f functions, with diffuse functions on N, chalcogens and halogens. Every structure, vibration and energy here is from DFT or beyond. ", "energies": "Final energies are single points by PySCF, in the def2-TZVPD basis with density fitting, in SMD's continuum of water at 25 °C, with SMD18's radii for Br and I and at least 2 Å for each metal. Elements past Kr have def2's scalar-relativistic core potentials, and there is no other relativity, no spin–orbit coupling and no counterpoise correction. The second continuum is C-PCM, with 1.2 times the van der Waals radii (1.32 Å for H, and at least 2.4 Å for metals) and no surface tensions. The values in a vacuum are on the same structures. There most ions with two or more negative charges don't bind their last electrons, which only the basis holds in. CCSD(T) is a composite estimate of its basis limit in a vacuum, with ωB97M-V's solvation energy added: Hartree–Fock in quadruple zeta, MP2's correlation extrapolated from triple and quadruple zeta (both by PySCF), and Psi4's DLPNO-CCSD(T) less its local MP2 in triple zeta, with its normal cut-offs, but for a tight one on pairs and looser ones on triples. The bases are jun-cc-pV(n+d)Z for H, B to F and Al to Cl, cc-pwCVnZ for the d block, and aug-cc-pwCVnZ less its highest diffuse shell for the heavier p block, with core potentials from Cu on. The d block's outer cores and the heavier p block's d shells are correlated, and other cores are frozen. On 14 small reactions of ours, the local approximation was 0.014 eV (0.6% of their mean size) from canonical CCSD(T) on average, and at most 0.04 eV (3%), and bound every complex a little too weakly. ωB97M-V was repeated in def2-QZVPPD, as a check of the basis. Psi4 repeated ωB97M-V as a second code, with PCMSolver's IEF-PCM on the same spheres, in the median of five tilings. It began from PySCF's orbitals in a small basis, and took from PySCF SMD's surface tensions and any core potentials' integrals.", "charges_and_bond_orders": "Charges, Wiberg's bond orders (both in intrinsic atomic orbitals) and frontier levels are ωB97M-V's in SMD. Atoms are numbered by their lines in that point's own structure, and angles are in degrees.", "free_energies": "A free energy adds to each method's energy the zero-point and thermal terms of a rigid rotor and harmonic oscillator, with Grimme's free-rotor entropy for soft modes, at 1 mol/L. Each state is the lowest arrangement that was found for it, with no symmetry number or entropy of conformers, so values are for one bond. Changes of conformer and of hydrogen bonds, the moves of protons away from an intermediate's centre or within the reactants' and products' complexes, and a metal's uptake of water are all taken to be fast.", "barriers_and_rates": "The barrier is the largest rise in free energy along the path, from the separate reactants, their complex, or any intermediate that is reached before that rise's top. B3LYP-D4, with estimated thermal terms, judges which minima off the path are so reached. But where such a minimum seemed deep enough to raise the barrier, and its way in lay within about 30 kJ/mol of that top, ωB97M-V at 25 °C settles it for all methods. Every method's barrier is along the path that is lowest by ωB97M-V, which needn't be its own lowest. Rates are Eyring's, with no tunnelling or recrossing. The continuum is that of pure water at 25 °C at every temperature, which is a rough stand-in for a hot or concentrated bath, and its own entropy is counted in the energy. Bringing molecules together costs a gas's entropy here, so a barrier from the separate reactants probably grows too fast with temperature, by roughly 15 kJ/mol in 100 K, and these rates give no reliable activation energy."}, "known_errors": "These calculations missed their check against measurements, in every method. On 31 measured rates of molecules in water, ωB97M-V's barriers are 13 kJ/mol (17%) off on average, which is over a hundredfold in rate. It orders 49 of 53 clearly different pairs of molecules' rates rightly, but its differences are about as far off as the measured ones are large. Against 19 etch rates of Si, Ge and their compounds, each taken as one site's barrier, it's 27 kJ/mol (30%) off, and orders only 16 of 21 clear pairs rightly, so it doesn't predict selectivities. Its 22 activation energies are 30 kJ/mol (51%) too low on average. No molecule tested an oxidation, fluoride's attack on Si, or any bond of Si or Ge but Si–O, and nothing tested HfO₂, ZrO₂, a low-k film or any III–V compound but AlN. For Si–O bonds, ωB97M-V's barriers are 13 kJ/mol (19%) too high on average for four methylsiloxanes with H₃O⁺ and OH⁻, but 30 (30%) too low against six etch rates of silica. In our own tests, three new searches in place of the one, with an earlier and less thorough way of following them up, moved 102 barriers by 4 kJ/mol (6%) on average, 13 of them by over 10, and by at most 26. Converging and vibrating the structures again in a triple-zeta basis on every atom moved 21 smaller cases' barriers by 1.2 kJ/mol (1.4%) on average, and by at most 4. The forces leave out the grid's response. Adding it, on a finer grid, moved 34 structures' free energies by 0.3 kJ/mol on average (0.4% of a typical barrier), and by at most 3.", "separate_reactants": {"about": "The zero of every level is the cluster alone at 1 mol/L, and the etchant together with its waters at 1 mol/L, each in the continuum.", "cluster": {"centre": "Si2", "centre's_charge": 0.78, "centre's_neighbours": [{"atoms": "Si2–O1", "group": "OH, which leaves", "length_ang": 1.675, "bond_order": 0.74, "charge": -0.91, "hydrogen_bonds_accepted": 0}, {"atoms": "Si2–Ge3", "group": "GeH₃", "length_ang": 2.397, "bond_order": 0.95, "charge": 0.18, "angle_from_the_leaving_atom": 112}, {"atoms": "Si2–Ge4", "group": "GeH₃", "length_ang": 2.397, "bond_order": 0.95, "charge": 0.18, "angle_from_the_leaving_atom": 111}, {"atoms": "Si2–H6", "group": "H", "length_ang": 1.485, "bond_order": 0.93, "charge": -0.14, "angle_from_the_leaving_atom": 104}], "highest_filled_eV": -9.087, "lowest_empty_eV": 0.9}, "etchant_with_its_waters": {"molecules": "H₃PO₄ + 3 H₂O", "highest_filled_eV": -11.023, "imaginary_modes_counted_as_real_per_cm": ["14i"]}}, "mechanism": "direct: no adduct of the new group was found to lie on the path", "lowest_path_found": [{"point": "the reactants' complex", "molecules": "H₃PO₄ + Ge₂SiH₈O + 3 H₂O", "free_energy_at_25_C_kJ_per_mol": {"ωB97M-V": 17.1, "PBE0-D3(BJ)": 11.5, "r²SCAN-D4": 11.9, "LC-ωPBE-D3(BJ)": 15.7, "ωB97M-V in C-PCM": 19.9}, "energy_without_thermal_terms_by_ωB97M-V_kJ_per_mol": -45.8, "centre": "Si2", "centre's_charge": 0.76, "centre's_neighbours": [{"atoms": "Si2–O4", "group": "OH, which leaves", "length_ang": 1.672, "bond_order": 0.74, "charge": -0.9, "hydrogen_bonds_accepted": 1}, {"atoms": "Si2–Ge1", "group": "GeH₃", "length_ang": 2.4, "bond_order": 0.95, "charge": 0.18, "angle_from_the_leaving_atom": 111}, {"atoms": "Si2–Ge3", "group": "GeH₃", "length_ang": 2.395, "bond_order": 0.96, "charge": 0.19, "angle_from_the_leaving_atom": 111}, {"atoms": "Si2–H16", "group": "H", "length_ang": 1.488, "bond_order": 0.92, "charge": -0.15, "angle_from_the_leaving_atom": 106}], "imaginary_modes_counted_as_real_per_cm": ["43i"]}, {"point": "saddle 1", "what": "Between the two ends of its descents, Si2–O9 forms, Si2–O4 breaks and H25 moves from O10 to O4.", "unstable_mode_per_cm": "523i", "that_mode_mostly_changes": ["O4–H25", "O10–H25"], "free_energy_at_25_C_kJ_per_mol": {"ωB97M-V": 56.8, "PBE0-D3(BJ)": 57.0, "r²SCAN-D4": 56.3, "LC-ωPBE-D3(BJ)": 53.3, "ωB97M-V in C-PCM": 57.5}, "energy_without_thermal_terms_by_ωB97M-V_kJ_per_mol": 0.2, "centre": "Si2", "centre's_charge": 0.72, "centre's_neighbours": [{"atoms": "Si2–O4", "group": "OH, which leaves", "length_ang": 1.864, "bond_order": 0.46, "charge": -0.81, "hydrogen_bonds_accepted": 1}, {"atoms": "Si2–Ge1", "group": "GeH₃", "length_ang": 2.384, "bond_order": 0.96, "charge": 0.22, "angle_from_the_leaving_atom": 97}, {"atoms": "Si2–Ge3", "group": "GeH₃", "length_ang": 2.397, "bond_order": 0.95, "charge": 0.18, "angle_from_the_leaving_atom": 94}, {"atoms": "Si2–O9", "group": "O(P)", "length_ang": 2.015, "bond_order": 0.34, "charge": -1.0, "hydrogen_bonds_accepted": 0, "angle_from_the_leaving_atom": 173}, {"atoms": "Si2–H16", "group": "H", "length_ang": 1.476, "bond_order": 0.91, "charge": -0.15, "angle_from_the_leaving_atom": 87}], "other_changing_bonds": [{"atoms": "O4–H25", "length_ang": 1.27, "bond_order": 0.37}, {"atoms": "O10–H25", "length_ang": 1.159, "bond_order": 0.47}]}, {"point": "the products' complex", "molecules": "Ge₂SiH₉PO₄ + 4 H₂O", "free_energy_at_25_C_kJ_per_mol": {"ωB97M-V": 7.0, "PBE0-D3(BJ)": -1.8, "r²SCAN-D4": 2.1, "LC-ωPBE-D3(BJ)": 2.6, "ωB97M-V in C-PCM": 12.0}, "energy_without_thermal_terms_by_ωB97M-V_kJ_per_mol": -58.8, "centre": "Si2", "centre's_charge": 0.73, "centre's_neighbours": [{"atoms": "Si2–O4", "group": "OH₂, which leaves", "length_ang": 4.783, "bond_order": 0, "charge": -0.74, "hydrogen_bonds_accepted": 1}, {"atoms": "Si2–Ge1", "group": "GeH₃", "length_ang": 2.392, "bond_order": 0.97, "charge": 0.21}, {"atoms": "Si2–Ge3", "group": "GeH₃", "length_ang": 2.392, "bond_order": 0.97, "charge": 0.21}, {"atoms": "Si2–O9", "group": "O(P)", "length_ang": 1.693, "bond_order": 0.66, "charge": -0.96, "hydrogen_bonds_accepted": 0}, {"atoms": "Si2–H16", "group": "H", "length_ang": 1.483, "bond_order": 0.93, "charge": -0.13}]}], "barrier": {"at_25_C_kJ_per_mol": {"ωB97M-V": 56.8, "PBE0-D3(BJ)": 57.0, "r²SCAN-D4": 56.3, "LC-ωPBE-D3(BJ)": 53.3, "ωB97M-V in C-PCM": 57.5}, "range_over_the_methods_kJ_per_mol": 4.2, "that_range_as_percent_of_ωB97M-V's_barrier": 7, "by_ωB97M-V_it_runs": "from the separate reactants to saddle 1", "its_parts_by_ωB97M-V_kJ_per_mol": {"energy_in_a_vacuum": -73.6, "the_continuum": 73.8, "zero_point_energy": 1.2, "thermal_enthalpy": -0.1, "minus_T_times_entropy": 55.5}, "the_same_rise_by_the_structures'_B3LYP-D4_kJ_per_mol": 65.3, "the_same_rise_in_repeats_kJ_per_mol": {"ωB97M-V/def2-QZVPPD": 60.5, "ωB97M-V by Psi4": 57.0}}, "rates": [{"celsius": 25, "barrier_by_ωB97M-V_kJ_per_mol": 56.8, "log10_of_the_rate_per_second_with_1_mol_per_L_of_etchant": {"ωB97M-V": 2.8, "PBE0-D3(BJ)": 2.8, "r²SCAN-D4": 2.9, "LC-ωPBE-D3(BJ)": 3.4, "ωB97M-V in C-PCM": 2.7}, "log10_of_the_dilute_rate_constant_from_the_separate_reactants_by_ωB97M-V_L_per_mol_s": 2.8}, {"celsius": 80, "barrier_by_ωB97M-V_kJ_per_mol": 67.4, "log10_of_the_rate_per_second_with_1_mol_per_L_of_etchant": {"ωB97M-V": 2.9, "PBE0-D3(BJ)": 2.9, "r²SCAN-D4": 3.0, "LC-ωPBE-D3(BJ)": 3.4, "ωB97M-V in C-PCM": 2.8}}, {"celsius": 160, "barrier_by_ωB97M-V_kJ_per_mol": 82.9, "log10_of_the_rate_per_second_with_1_mol_per_L_of_etchant": {"ωB97M-V": 3.0, "PBE0-D3(BJ)": 2.9, "r²SCAN-D4": 3.0, "LC-ωPBE-D3(BJ)": 3.4, "ωB97M-V in C-PCM": 2.9}}], "another_path": {"mechanism": "associative: the centre takes a new group, and the bond breaks afterwards", "points": ["the reactants' complex", {"point": "saddle 2", "what": "Between the two ends of its descents, Si2–O9 forms, H23 moves from O10 to O12, H26 moves from O12 to O11 and H27 moves from O11 to O4.", "unstable_mode_per_cm": "294i", "that_mode_mostly_changes": ["O4–H27", "O11–H27"], "free_energy_at_25_C_kJ_per_mol": {"ωB97M-V": 63.0, "PBE0-D3(BJ)": 60.9, "r²SCAN-D4": 61.7, "LC-ωPBE-D3(BJ)": 59.1, "ωB97M-V in C-PCM": 69.0}, "energy_without_thermal_terms_by_ωB97M-V_kJ_per_mol": 0.9, "centre": "Si2", "centre's_charge": 0.72, "centre's_neighbours": [{"atoms": "Si2–O4", "group": "OH, which leaves", "length_ang": 1.814, "bond_order": 0.51, "charge": -0.81, "hydrogen_bonds_accepted": 1}, {"atoms": "Si2–Ge1", "group": "GeH₃", "length_ang": 2.385, "bond_order": 0.96, "charge": 0.2, "angle_from_the_leaving_atom": 100}, {"atoms": "Si2–Ge3", "group": "GeH₃", "length_ang": 2.384, "bond_order": 0.97, "charge": 0.23, "angle_from_the_leaving_atom": 100}, {"atoms": "Si2–O9", "group": "O(P)", "length_ang": 2.152, "bond_order": 0.27, "charge": -1.01, "hydrogen_bonds_accepted": 0, "angle_from_the_leaving_atom": 177}, {"atoms": "Si2–H16", "group": "H", "length_ang": 1.475, "bond_order": 0.92, "charge": -0.15, "angle_from_the_leaving_atom": 91}], "other_changing_bonds": [{"atoms": "O4–H27", "length_ang": 1.295, "bond_order": 0.34}, {"atoms": "O11–H26", "length_ang": 1.038, "bond_order": 0.63}, {"atoms": "O11–H27", "length_ang": 1.134, "bond_order": 0.49}, {"atoms": "O12–H26", "length_ang": 1.506, "bond_order": 0.2}]}, {"point": "intermediate 1", "what": "an adduct", "molecules": "Ge₂SiH₁₁PO₅ + 3 H₂O", "free_energy_at_25_C_kJ_per_mol": {"ωB97M-V": 42.0, "PBE0-D3(BJ)": 46.7, "r²SCAN-D4": 51.3, "LC-ωPBE-D3(BJ)": 42.5, "ωB97M-V in C-PCM": 41.8}, "energy_without_thermal_terms_by_ωB97M-V_kJ_per_mol": -19.4, "centre": "Si2", "centre's_charge": 0.69, "centre's_neighbours": [{"atoms": "Si2–O4", "group": "OH₂, which leaves", "length_ang": 2.449, "bond_order": 0.16, "charge": -0.76, "hydrogen_bonds_accepted": 0}, {"atoms": "Si2–Ge1", "group": "GeH₃", "length_ang": 2.385, "bond_order": 0.98, "charge": 0.24, "angle_from_the_leaving_atom": 86}, {"atoms": "Si2–Ge3", "group": "GeH₃", "length_ang": 2.386, "bond_order": 0.97, "charge": 0.23, "angle_from_the_leaving_atom": 80}, {"atoms": "Si2–O9", "group": "O(P)", "length_ang": 1.764, "bond_order": 0.55, "charge": -0.96, "hydrogen_bonds_accepted": 0, "angle_from_the_leaving_atom": 175}, {"atoms": "Si2–H16", "group": "H", "length_ang": 1.474, "bond_order": 0.93, "charge": -0.14, "angle_from_the_leaving_atom": 75}]}, {"point": "held point 1", "what": "No lower saddle was found for this part, in which Si2–O4 breaks. In its place this is the structure relaxed with Si2–O4 held apart, from which DFT falls to the bonded side when it's let go.", "force_left_on_that_bond_eV_per_ang": 0.07, "free_energy_at_25_C_kJ_per_mol": {"ωB97M-V": 45.8, "PBE0-D3(BJ)": 48.8, "r²SCAN-D4": 53.7, "LC-ωPBE-D3(BJ)": 44.4, "ωB97M-V in C-PCM": 51.2}, "energy_without_thermal_terms_by_ωB97M-V_kJ_per_mol": -10.7, "centre": "Si2", "centre's_charge": 0.69, "centre's_neighbours": [{"atoms": "Si2–O4", "group": "OH₂, which leaves", "length_ang": 3.368, "bond_order": 0, "charge": -0.83, "hydrogen_bonds_accepted": 0}, {"atoms": "Si2–Ge1", "group": "GeH₃", "length_ang": 2.387, "bond_order": 0.98, "charge": 0.24, "angle_from_the_leaving_atom": 80}, {"atoms": "Si2–Ge3", "group": "GeH₃", "length_ang": 2.395, "bond_order": 0.97, "charge": 0.22, "angle_from_the_leaving_atom": 76}, {"atoms": "Si2–O9", "group": "O(P)", "length_ang": 1.71, "bond_order": 0.63, "charge": -0.95, "hydrogen_bonds_accepted": 0, "angle_from_the_leaving_atom": 173}, {"atoms": "Si2–H16", "group": "H", "length_ang": 1.478, "bond_order": 0.93, "charge": -0.13, "angle_from_the_leaving_atom": 67}], "other_imaginary_modes_counted_as_real_per_cm": ["12i"]}, "the products' complex"], "barrier_at_25_C_kJ_per_mol": {"ωB97M-V": 63.0, "PBE0-D3(BJ)": 60.9, "r²SCAN-D4": 61.7, "LC-ωPBE-D3(BJ)": 59.1, "ωB97M-V in C-PCM": 69.0}}, "net_reaction": {"about": "That bond's reaction with the neutral reagent, between separate molecules in the continuum with no explicit water, each at 1 mol/L but for water, which is pure. Against eight measured equilibria, ωB97M-V's net reactions are 28 kJ/mol (109%) too favourable for the four in which HF replaces a borate's OH, and 6 (47%) off on average for the rest.", "smiles": "O=P(O)(O)O + O[SiH]([GeH3])[GeH3] >> O + O=P(O)(O)O[SiH]([GeH3])[GeH3]", "free_energy_at_25_C_kJ_per_mol": {"ωB97M-V": 3.0, "PBE0-D3(BJ)": 2.7, "r²SCAN-D4": 7.5, "LC-ωPBE-D3(BJ)": -1.7, "CCSD(T)": 1.6, "ωB97M-V in C-PCM": 12.2}, "energy_without_thermal_terms_by_ωB97M-V_kJ_per_mol": -20.2}, "other_saddles_or_held_points": {"about": "These are the structures' own B3LYP-D4 energies, with no thermal terms, above the reactants' complex. None is on the paths above.", "list": [{"between": ["the products' complex", "an adduct"], "is_a_saddle": true, "energy_kJ_per_mol": 71.9, "changing_bonds_ang": ["Si–O 1.89", "Si–O 1.78", "O–H 1.04", "O–H 1.49"]}, {"between": ["intermediate 1", "an adduct"], "is_a_saddle": true, "energy_kJ_per_mol": 80.4, "changing_bonds_ang": ["O–H 1.05", "O–H 1.47", "O–H 0.97", "O–H 0.97"]}]}, "starts_in_the_search": 9812, "series": ["Si–OH, with H or GeH₃ on the centre, in which what changes is the number of GeH₃ groups on the centre", "SiH(GeH₃)₂–OH with each etchant"], "structures_ang": {"the separate cluster": ["O -0.888 0.195 2.021", "Si 0.234 -0.151 0.826", "Ge 0.859 1.815 -0.393", "Ge -0.575 -1.838 -0.672", "H -1.759 0.521 1.744", "H 1.406 -0.667 1.578", "H 1.937 1.473 -1.443", "H 1.424 2.909 0.540", "H -0.359 2.405 -1.136", "H -1.830 -1.343 -1.421", "H -0.950 -3.135 0.079", "H 0.502 -2.183 -1.724"], "the reactants' complex": ["Ge -1.599 1.962 -1.955", "Si -2.883 1.215 -0.071", "Ge -2.273 2.419 1.908", "O -2.718 -0.433 0.154", "O -0.710 -1.191 1.740", "P 0.585 -1.231 1.011", "O 0.960 0.211 0.515", "O 1.731 -1.772 1.937", "O 0.612 -2.189 -0.234", "O 3.207 0.311 -0.763", "O -1.400 -1.847 -1.825", "O 4.109 -1.828 0.781", "H -2.078 3.361 -2.402", "H -0.094 2.059 -1.635", "H -1.762 1.002 -3.157", "H -4.321 1.446 -0.376", "H -2.647 3.908 1.747", "H -0.756 2.334 2.169", "H -3.007 1.870 3.150", "H -2.018 -0.729 0.800", "H 3.131 0.073 -1.701", "H 1.816 0.279 -0.035", "H 2.648 -1.820 1.525", "H 3.658 -0.452 -0.335", "H -0.146 -2.051 -0.905", "H -1.998 -1.353 -1.214", "H -1.217 -1.225 -2.548", "H 4.861 -1.657 1.371", "H 4.310 -2.674 0.347"], "saddle 1": ["Ge 0.795 1.105 -3.272", "Si 0.158 0.233 -1.148", "Ge -0.196 1.809 0.624", "O -1.661 0.036 -1.502", "O 3.290 -1.936 -0.396", "P 2.746 -0.654 0.394", "O 1.905 -1.024 1.566", "O 4.041 0.091 0.963", "O 2.120 0.209 -0.690", "O -2.636 -1.124 0.393", "O -0.627 -2.044 1.842", "O -3.728 0.776 1.885", "H 1.570 0.052 -4.097", "H -0.420 1.554 -4.117", "H 1.727 2.326 -3.108", "H 0.189 -1.225 -0.916", "H 1.070 2.623 0.971", "H -1.304 2.817 0.225", "H -0.677 1.137 1.930", "H -2.159 0.843 -1.710", "H 3.686 -2.619 0.174", "H 0.277 -1.671 1.688", "H 4.657 0.416 0.283", "H -3.077 -0.437 0.979", "H -2.218 -0.564 -0.532", "H -4.170 0.457 2.688", "H -0.523 -3.003 1.747", "H -1.860 -1.488 0.927", "H -2.978 1.303 2.208"], "the products' complex": ["Ge 0.233 2.742 -1.060", "Si 1.465 0.704 -1.288", "Ge 2.936 0.310 0.558", "O 1.372 -3.324 1.290", "O -1.969 -1.371 -1.607", "P -0.726 -1.299 -0.673", "O -0.940 -0.571 0.615", "O -0.330 -2.797 -0.527", "O 0.420 -0.609 -1.510", "O -3.278 0.805 -1.854", "O 0.274 -1.454 2.904", "O -2.875 1.364 0.762", "H 1.181 3.922 -1.359", "H -0.942 2.790 -2.057", "H -0.313 2.912 0.369", "H 2.240 0.725 -2.552", "H 3.445 -1.145 0.557", "H 2.242 0.597 1.902", "H 4.150 1.254 0.428", "H 2.258 -3.032 1.022", "H -2.487 -0.488 -1.750", "H 0.921 -0.783 3.173", "H 0.390 -3.018 0.183", "H -3.201 1.139 -0.920", "H -2.785 1.445 -2.391", "H 1.081 -2.669 1.980", "H -0.186 -1.060 2.124", "H -2.428 2.215 0.891", "H -2.149 0.695 0.789"], "saddle 2": ["Ge 1.674 -0.959 -1.510", "Si 0.761 0.798 -0.181", "Ge 2.207 2.194 1.101", "O 0.305 1.964 -1.493", "O 1.139 -1.861 3.505", "P 0.205 -1.101 2.447", "O -0.432 0.142 3.240", "O -0.940 -1.958 2.021", "O 1.176 -0.593 1.408", "O -2.862 -1.270 0.246", "O -1.542 1.307 -2.927", "O -2.089 -1.101 -2.318", "H 3.078 -1.375 -1.019", "H 0.775 -2.216 -1.442", "H 1.801 -0.568 -3.004", "H -0.646 0.673 0.245", "H 2.425 3.592 0.473", "H 1.628 2.406 2.520", "H 3.593 1.536 1.269", "H 1.027 2.329 -2.030", "H 0.648 -2.328 4.202", "H 0.204 0.851 3.442", "H -2.347 -1.188 -1.357", "H -1.295 -1.650 -2.421", "H -3.555 -1.937 0.365", "H -1.782 0.329 -2.677", "H -0.683 1.642 -2.267", "H -2.152 -1.515 0.894", "H -2.321 1.857 -2.732"], "intermediate 1": ["Ge 1.688 -0.996 -1.547", "Si 0.739 0.354 0.175", "Ge 2.224 1.763 1.401", "O 0.932 2.219 -1.401", "O 0.212 -2.570 3.095", "P -0.402 -1.204 2.575", "O -0.050 -0.083 3.644", "O -1.871 -1.222 2.397", "O 0.452 -0.960 1.316", "O -3.295 -0.575 0.139", "O -1.057 1.591 -3.115", "O -2.100 -0.801 -2.310", "H 2.919 -1.729 -0.971", "H 0.682 -2.079 -2.000", "H 2.132 -0.195 -2.784", "H -0.640 0.849 0.006", "H 1.533 3.078 1.820", "H 2.714 1.050 2.683", "H 3.458 2.123 0.550", "H 1.771 2.242 -1.887", "H -0.250 -2.961 3.858", "H 0.901 0.050 3.815", "H -2.498 -0.746 -1.404", "H -1.381 -1.446 -2.228", "H -2.764 -0.817 0.935", "H -0.769 1.457 -4.031", "H 0.238 2.023 -2.087", "H -4.087 -1.131 0.188", "H -1.429 0.716 -2.831"], "held point 1": ["Ge 1.760 -0.963 -1.562", "Si 0.723 0.188 0.253", "Ge 2.185 1.681 1.424", "O 1.121 2.756 -1.889", "O 0.229 -2.612 3.182", "P -0.490 -1.314 2.637", "O -0.179 -0.124 3.635", "O -1.952 -1.428 2.472", "O 0.319 -1.072 1.335", "O -3.290 -0.504 0.240", "O -1.042 1.522 -3.084", "O -2.082 -0.855 -2.192", "H 3.008 -1.694 -1.026", "H 0.804 -2.012 -2.164", "H 2.198 0.015 -2.667", "H -0.558 0.836 -0.100", "H 1.474 3.000 1.783", "H 2.647 1.001 2.732", "H 3.428 2.003 0.574", "H 1.913 2.286 -2.189", "H -0.183 -3.013 3.968", "H 0.762 0.033 3.837", "H -2.486 -0.768 -1.292", "H -1.386 -1.522 -2.094", "H -2.819 -0.849 1.034", "H -0.925 1.393 -4.037", "H 0.374 2.280 -2.323", "H -4.164 -0.921 0.265", "H -1.390 0.656 -2.750"]}, "run_times": ["search by a learned potential (OrbMol-v2) plus a model of solvation (29 atoms): 946 s on 32 vCPUs (AMD EPYC).", "convergence of saddles, with the descents to their ends, by B3LYP-D4 in C-PCM water, in PySCF, 5 runs (29 atoms): 901 to 3,409 s each on 16 vCPUs (AMD EPYC, Intel Xeon).", "relaxation of the lowest candidates by B3LYP-D4 in C-PCM water, in PySCF, 4 runs (29 atoms): 77 to 1,048 s each on 16 vCPUs (AMD EPYC, Intel Xeon).", "vibrations by B3LYP-D4 in C-PCM water, in PySCF, 6 runs (29 atoms): 647 to 1,109 s each on 32 vCPUs (AMD EPYC, Intel Xeon).", "def2-TZVPD single points in PySCF, in four functionals in SMD water, and in ωB97M-V also in C-PCM and a vacuum, 7 runs (29 atoms): 698 to 948 s each on 8 vCPUs (AMD EPYC, Intel Xeon).", "search by a learned potential (OrbMol-v2) plus a model of solvation, 3 runs (12 to 17 atoms): 19 to 428 s each on 16 vCPUs (AMD EPYC, Intel Xeon).", "relaxation of the lowest candidates by B3LYP-D4 in C-PCM water, in PySCF, 4 runs (3 to 17 atoms): 17 to 276 s each on 4 vCPUs (AMD EPYC).", "vibrations by B3LYP-D4 in C-PCM water, in PySCF, 3 runs (3 to 12 atoms): 7 to 295 s each on 4 vCPUs (AMD EPYC).", "vibrations by B3LYP-D4 in C-PCM water, in PySCF, 2 runs (17 atoms): 212 to 348 s each on 16 vCPUs (AMD EPYC).", "search by a learned potential (OrbMol-v2) plus a model of solvation, 2 runs (3 to 8 atoms): 10 to 161 s each on 4 vCPUs (AMD EPYC).", "relaxation of the lowest candidates by B3LYP-D4 in C-PCM water, in PySCF (17 atoms): 282 s on 8 vCPUs (Intel Xeon).", "ωB97M-V/def2-QZVPPD single point in SMD water, in PySCF, 6 runs (29 atoms): 279 to 682 s each on 32 vCPUs (AMD EPYC, Intel Xeon).", "def2-TZVPD single points in PySCF, in four functionals in SMD water, and in ωB97M-V also in C-PCM and a vacuum, 5 runs (3 to 17 atoms): 18 to 446 s each on 4 vCPUs (AMD EPYC, Intel Xeon).", "ωB97M-V/def2-QZVPPD single point in SMD water, in PySCF (12 atoms): 93 s on 4 vCPUs (AMD EPYC).", "ωB97M-V/def2-QZVPPD single point in SMD water, in PySCF (17 atoms): 112 s on 8 vCPUs (AMD EPYC)."]}